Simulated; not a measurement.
{"formula": "Na2CdGe2Se6", "space_group": "Cc", "property": "relaxed structure and ground state", "method": {"name": "PBE0", "program": "dft", "in_general": "The crystal is relaxed with density functional theory in a plane-wave PAW code, using PBE0, a hybrid functional with a quarter of exact exchange, with spin. DFT starts from a learned potential's guess (PET-MAD or PET-OMat) where that lies near the starting structure, and from the starting structure too where the guess goes far. A few collinear magnetic orders are tried wherever a moment survives, and the relaxation keeps the starting symmetry unless such an order lowers it. All this is at 0 K, for perfectly ordered crystals, without zero-point energy, spin–orbit coupling, a Hubbard U or long-range dispersion forces. Here r²SCAN relaxes each crystal first and searches its magnetic orders. PBE0 then relaxes it again on a coarser k-mesh, and its energy is corrected to the usual mesh by the change that r²SCAN shows between the two. In HSE06, where we tested it, that leaves an error of about 2 meV per atom in an insulator, and up to 20 in a metal. Where both functionals give a crystal no moments and a gap of over 0.15 eV, and r²SCAN shows that the coarser mesh displaces its structure, that is corrected in the same way.", "caveats": ["PBE0 is meant for wide gaps. In our tests, those that it put under 5 eV were 0.5 eV too wide on average, though ZnO's and AgCl's were a little too narrow."]}, "structure": {"cell": {"a": 7.757, "b": 13.294, "c": 12.243, "beta": 98.79}, "sites": [["Na", "4a", 0, 0.011, 0], ["Na", "4a", 0.1005, 0.2945, 0.6351], ["Cd", "4a", 0.1606, 0.2497, 0.2895], ["Ge", "4a", 0.0341, 0.3614, 0.0115], ["Ge", "4a", 0.3551, 0.0215, 0.7615], ["Se", "4a", 0.0896, 0.0554, 0.2728], ["Se", "4a", 0.1116, 0.4303, 0.8452], ["Se", "4a", 0.2958, 0.3443, 0.1307], ["Se", "4a", 0.345, 0.1869, 0.8159], ["Se", "4a", 0.3593, 0.2819, 0.4839], ["Se", "4a", 0.3853, 0.0052, 0.0713]], "relaxed_in": "PBE0", "starting_structure": "a measured one from the Crystallography Open Database", "before_relaxation": {"space_group": "Cc", "cell": {"a": 7.589, "b": 13.182, "c": 12.069, "beta": 98.83}, "sites": [["Na", "4a", 0, 0.0066, 0], ["Na", "4a", 0.1046, 0.2986, 0.6273], ["Cd", "4a", 0.1699, 0.2499, 0.2908], ["Ge", "4a", 0.0473, 0.3611, 0.0121], ["Ge", "4a", 0.3636, 0.0231, 0.764], ["Se", "4a", 0.0953, 0.0565, 0.2735], ["Se", "4a", 0.1267, 0.4323, 0.845], ["Se", "4a", 0.3107, 0.345, 0.1345], ["Se", "4a", 0.35, 0.1882, 0.82], ["Se", "4a", 0.3757, 0.2842, 0.4832], ["Se", "4a", 0.3901, 0.0022, 0.0713]]}}, "values": {"volume_Å3_per_atom": 28.36, "density_g_per_cm3": 4.14, "formation_energy_eV_per_atom": -0.711, "band_gap_eV": 3.13, "least_direct_gap_eV": 3.13, "magnetic_order": "none"}, "measured": ["Measured at an unlisted temperature: a = 7.589 Å, b = 13.182 Å, c = 12.069 Å and β = 98.83° (Li et al., Dalton Transactions, 2017; COD 7041836). The relaxed volume is 4.6% larger. In the measured cell, the relaxed fractional coordinates put every atom within 0.12 Å of its measured place."], "notes_on_the_results": {"notes": ["Relaxed Na₂CdGe₂Se₆: space group Cc, 22 atoms in the primitive cell, 28.36 Å³ per atom, 4.14 g/cm³", "Neighbours: Na1 has 6 Se at 2.96 to 3.47 Å. Na2 has 5 Se at 2.94 to 3.18 Å. Cd has 4 Se (1 at 2.64, 2 at 2.66 and 1 at 2.67 Å) [CdSe₄ tetrahedron, angles 98 to 120°]. Ge1 and Ge2 have 4 Se at 2.30 to 2.42 Å [GeSe₄ tetrahedron, angles 98 to 116°]. Se1 and Se3 have 1 Ge at 2.32 Å, 1 Cd at 2.64 to 2.66 Å (Ge–Se–Cd 96 to 105°) and 2 Na at 2.99 to 3.36 Å. Se2 and Se6 have 2 Ge at 2.39 to 2.42 Å (105 to 107° apart) and 2 Na at 2.98 to 3.47 Å. Se4 has 1 Ge at 2.30 Å, 1 Cd at 2.66 Å (Ge–Se–Cd 101°) and 1 Na at 3.04 Å. Se5 has 1 Ge at 2.33 Å, 1 Cd at 2.67 Å and 2 Na at 2.94 and 2.96 Å. The shortest Cd–Ge distance is 3.71 Å, Ge–Ge 3.81 Å and Na–Ge 3.92 Å.", "Formation energy: −0.711 eV per atom, from bcc Na (space group Im-3m), hcp Cd (space group P6_3/mmc), Ge (space group Fd-3m) and trigonal Se (space group P3_121).", "Magnetism: no moments.", "r²SCAN had relaxed the crystal to 27.97 Å³ per atom.", "Band gap (PBE0): 3.13 eV, direct, at Γ. On this structure r²SCAN's gap is 1.97 eV, and direct. PBE0 is meant for wide gaps. In our tests, those that it put under 5 eV were 0.5 eV too wide on average, though ZnO's and AgCl's were a little too narrow."]}, "run_times": {"this_calculation": ["The learned potential PET-MAD, first guess at the structure, which DFT may not use (22 atoms): 14 s on 4 vCPUs (AMD EPYC).", "r²SCAN single point, 3 runs (22 atoms): from 27 s (63 k-points) to 51 s (18 k-points, spin-polarised) on 16 vCPUs (Intel Xeon), summing to 1.8 min.", "r²SCAN single point (22 atoms, 12 k-points): 20 s on 4 vCPUs (AMD EPYC).", "r²SCAN relaxation (22 atoms, 18 k-points, 6 steps): 18 s on 16 vCPUs (AMD EPYC).", "PBE0 relaxation (22 atoms, 12 k-points, 5 steps): 2.1 min on 16 vCPUs (AMD EPYC).", "r²SCAN single point with band energies (22 atoms, 18 k-points, bands at 51 k-points): 34 s on 16 vCPUs (Intel Xeon).", "r²SCAN single point with band energies (22 atoms, 18 k-points, bands at 5 k-points): 30 s on 4 vCPUs (AMD EPYC).", "PBE0 single point (22 atoms, 18 k-points): 44 s on 32 vCPUs (Intel Xeon).", "Together these used 1.7 vCPU-hours."]}}